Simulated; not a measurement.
{"material": "amorphous Na₃₄Si₃₄Al₃₂ oxide", "nominal_atomic_percent": {"Al": 13.73, "Na": 14.59, "O": 57.08, "Si": 14.59}, "how_its_cells_were_made": "The learned potential PET-MAD-S 1.6 cooled 6 melts of about 99 atoms (starting temperature 3500 to 4300 K) at 78 to 96 K/ps, with its pressure corrected to DFT's, to 45% of their starting temperature, and then to 300 K in a few ps. VASP, in r²SCAN+rVV10 without spin, then relaxed each glass's atoms and volume at 0 K. Springs kept the hot anions from pairing. So fast a quench leaves more disorder than a real glass has, and the composition may really crystallise or unmix.", "cell": "Number 5 of 6. One cell's values scatter about the glass's.", "atoms_in_the_cell": {"Al": 14, "Na": 14, "O": 56, "Si": 14}, "structure": {"method": "A learned potential's quench, last relaxed in r²SCAN+rVV10 by our DFT code.", "cubic_cell_side_angstrom": 10.983, "positions_angstrom": {"Al": [[0.91, 5.58, 6.73], [7.13, 10.24, 1.25], [7.17, 7.18, 1.39], [9.97, 1.22, 4.49], [8.19, 8.23, 9.67], [4.53, 1.61, 8.03], [0.24, 9.41, 4.49], [1.27, 2.55, 6.06], [9.53, 1.96, 7.29], [0.15, 3.41, 0.15], [1.51, 10.64, 2.68], [8.36, 0.2, 9.81], [9.9, 4.14, 5.25], [1.73, 8.39, 7.16]], "Na": [[10.17, 8.64, 1.27], [9.71, 6.24, 3.04], [4.15, 8.68, 1.0], [3.93, 5.13, 6.68], [7.32, 10.46, 6.79], [9.33, 7.59, 6.35], [3.31, 10.01, 5.29], [5.01, 0.63, 10.57], [10.41, 10.26, 7.84], [2.84, 2.82, 0.71], [8.83, 4.87, 8.55], [6.82, 5.88, 4.55], [1.89, 9.51, 10.17], [1.61, 6.86, 4.04]], "O": [[5.25, 5.53, 8.78], [8.29, 9.72, 8.8], [2.47, 1.4, 5.48], [9.6, 10.71, 0.02], [0.12, 1.84, 0.95], [8.88, 1.48, 8.78], [1.83, 9.22, 3.67], [0.77, 0.47, 9.74], [5.19, 10.95, 8.08], [8.67, 1.76, 3.49], [1.2, 3.08, 9.77], [2.96, 0.52, 2.25], [5.15, 2.78, 9.19], [5.99, 6.27, 6.46], [8.79, 4.39, 3.9], [4.81, 2.25, 6.45], [1.19, 6.48, 10.43], [7.08, 0.39, 10.96], [10.73, 5.66, 5.38], [10.86, 5.99, 8.14], [9.89, 8.49, 3.82], [4.85, 4.88, 2.54], [7.81, 3.36, 1.59], [7.58, 7.47, 3.06], [8.04, 10.0, 2.71], [3.91, 3.22, 4.21], [5.4, 10.48, 1.89], [7.05, 4.27, 10.22], [9.6, 4.08, 10.7], [0.13, 0.09, 3.78], [9.77, 7.56, 10.08], [1.19, 4.42, 1.13], [6.5, 3.31, 3.83], [4.01, 9.64, 10.02], [5.36, 8.22, 8.23], [10.95, 2.71, 4.87], [3.14, 9.38, 7.44], [0.84, 8.36, 8.68], [0.5, 9.14, 6.16], [1.81, 4.09, 6.6], [2.11, 6.83, 6.49], [7.47, 8.6, 0.37], [0.88, 10.27, 1.09], [4.68, 0.69, 4.25], [7.53, 6.92, 8.66], [9.22, 3.59, 6.75], [2.87, 1.45, 8.51], [7.76, 8.92, 5.29], [5.5, 6.85, 1.02], [3.0, 6.34, 1.31], [4.9, 2.16, 2.03], [8.21, 5.87, 1.01], [9.4, 0.72, 6.06], [0.54, 6.88, 2.02], [0.44, 1.82, 7.51], [4.49, 4.49, 0.04]], "Si": [[6.06, 6.77, 7.95], [5.5, 4.24, 9.74], [8.01, 3.16, 3.19], [3.96, 1.89, 5.16], [0.03, 0.4, 0.25], [4.53, 0.63, 2.6], [4.46, 5.66, 1.17], [1.36, 1.76, 8.89], [8.19, 4.39, 0.4], [5.07, 3.39, 3.11], [0.13, 7.06, 9.34], [4.41, 9.53, 8.48], [8.24, 8.81, 3.8], [1.38, 6.03, 1.0]]}}, "density": {"method": "The volume that VASP's r²SCAN+rVV10 gave after the learned potential's quench.", "known_error": "It was 4% from the measured density (root mean square) in 45 oxide glasses and dense films.", "g_per_cm3": 2.49}, "thermal_conductivity": {"method": "Calculated by the harmonic theory of Allen and Feldman, in r²SCAN+rVV10 without spin, by our plane-wave PAW DFT code. That relaxed the cell's atoms again at its volume, to 0.003 eV/Å, and found its force constants by perturbation theory, at 500 eV and Γ. They were interpolated to 4×4×4 wavevectors, with the long-ranged forces of the Born charges. A mode's diffusivity sums its couplings to the others by the heat flux, and we gave that sum's delta function a Gaussian's standard deviation of 1.3 meV, which is four spacings of the lower half of the modes. The modes have Bose–Einstein statistics, and the structure is frozen at every temperature. Anharmonicity, the long free paths of sound waves, any electrons' heat and a film's interfaces are left out.", "known_error": "It usually reads low, and it failed its check on films. For about 55 bulk oxide glasses at room temperature, it gave a median 0.8 of the measured value, and 0.65 to 1.1 for eight in ten. About a quarter of those were measured as diffusivities, which we multiplied by our own heat capacities. For 19 oxide and nitride films the median was 0.8 too, but that range was 0.5 to 1.6, and it predicted the changes between one laboratory's films no better than assuming none. In–Zn and In–Ga–Zn oxides read 0.45 to 0.75, and no oxide of Hf or Zr could be checked. Other temperatures are nearly unchecked, and the cold values can be much lower still, as Si₃N₄'s was at 100 K.", "at_300_k_w_per_m_k": 0.912, "along_x_y_and_z_at_300_k_w_per_m_k": [0.959, 0.868, 0.91], "by_temperature_w_per_m_k": {"100 K": 0.474, "150 K": 0.65, "200 K": 0.768, "250 K": 0.852, "300 K": 0.912, "400 K": 0.993, "500 K": 1.04, "600 K": 1.07}}, "dielectric_response": {"method": "Perturbation theory in r²SCAN+rVV10 by our DFT code, on a shifted 2×2×2 mesh, with the ions' part from the harmonic modes at Γ. One soft mode can dominate that part in a cell.", "known_error": "These weren't themselves checked against measurements. In 356 oxide cells both constants were a median 2% above those of a method in VASP, whose static constant erred by about 25% against measured oxides. That one was 1.6 to 1.8 times too high for five of nine films with much La or Zr, and only 0.4 to 0.6 of the four highest measured constants, those of Nb₂O₅, SrTa₂O₆, LaLuO₃ and a bismuth borate.", "electronic_dielectric_constant": 2.32, "static_dielectric_constant": 7.52, "mean_born_charges_e": {"Al": 2.5, "Na": 1.07, "O": -1.65, "Si": 3.03}}, "run_times": ["r²SCAN+rVV10 relaxation, perturbation theory with a field and Allen–Feldman sums in our DFT code (98 atoms): 386 s on 16 vCPUs (AMD EPYC)."]}